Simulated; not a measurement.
{"formula": "Y4CoGa", "space_group": "C2/c", "property": "magnetic moments under pressure", "method": {"name": "r²SCAN, from cells of slightly less and more volume with the shape and atoms relaxed, at 0 K", "program": "dft", "known_error": "In our tests of r²SCAN on three strongly magnetic metals, the net moment's fall with pressure was within 12% of the measured one in two of them, but three times too small in YFe₂, and in 29 crystals whose d ln m/d ln V was 1 or more, another meta-GGA found no magnetic order in half, and typically differed by a factor of two in the rest."}, "notes": ["The remaining notes are on the crystal's structure and ground state.", "r²SCAN puts the magnetic metals Cr, Fe and Co too low in energy beside many of their compounds, so one that has been made can seem unstable, most of all where that element is among its competing phases.", "r²SCAN can give a metal moments that are too large, or that the real one lacks, and can choose the wrong order."], "caution": "The crystal's structure or ground state is in some doubt; see the notes after the results.", "structure": {"cell": {"a": 8.913, "b": 13.146, "c": 6.221, "beta": 120.72}, "sites": [["Y", "8f", 0.1189, 0.1757, 0.0894], ["Y", "8f", 0.211, 0.4347, 0.2997], ["Co", "4e", 0, -0.0009, 0.25], ["Ga", "4e", 0, 0.6321, 0.25]], "relaxed_in": "r²SCAN", "starting_structure": "a calculated one from the Alexandria database"}, "values": {"log_moment_slope_with_log_volume": 1.21, "hydrostatic_bulk_modulus_GPa": 47.5}, "ground_state": {"method": "r²SCAN", "program": "dft", "energy_above_hull_meV_per_atom": 69, "magnetic_order": "antiferromagnetic"}, "notes_on_the_results": {"notes": ["With 2% less and more volume (steps of 0.02 in ln V), and the shape and atoms relaxed, in the same magnetic order, the pressure changes by +0.98 and −0.92 GPa, which is a bulk modulus of 47.5 GPa. Each 1% of volume changes a by 0.38%, b by 0.36% and c by 0.41%, and the angles too.", "The integral of the spin density's size, which is 0.61 μB per atom, changes by −2.55% when squeezed and by +2.29% when stretched, so d ln m/d ln V is 1.21.", "The remaining notes are on the crystal's structure and ground state.", "In its magnetic order, a distortion strains the crystal by up to 2.4% and shifts atoms by up to 0.08 Å, which is averaged out in the structure that is given."]}, "run_times": {"this_property": ["r²SCAN relaxation in a fixed cell, 11 runs (24 atoms, 144 k-points, spin-polarised): from 2.3 min (1 step) to 15 min (4 steps) on 16 vCPUs, summing to 89 min."]}}